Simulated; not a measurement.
{"material": "amorphous Si₆₅H₂₅O₁₀ at 1.950 g/cm³", "family": "covalent amorphous films", "design": {"base": "Si", "second": "O", "second_percent": 10, "third": "H", "third_percent": 25, "fourth": null, "fourth_percent": 0, "packing": 87}, "nominal_atomic_percent": {"H": 25.0, "O": 10.0, "Si": 65.0}, "method": "One cell of this glass, which learned potentials quenched from the melt and DFT then relaxed. One cell's values scatter about the glass's. Springs hindered gas molecules from forming while it was hot, and O from bonding to C or H. The density is an input. So fast a quench leaves far more dangling bonds than a real film has, and the composition may really crystallise or unmix. VASP then calculated the cells in r²SCAN+rVV10 at one k-point, without spin. A cell counts as relaxed if no force is over 0.15 eV/Å. A learned potential proposes how the ions follow a strain or a field, and directions in which it slides are pinned. That can leave one cell's modulus a fifth too high. The moduli are Voigt's averages, an upper bound. Neighbours are counted within 0.4 Å of the sum of their covalent radii but not across four-membered rings, and their means are over the atoms other than hydrogen. The mean bond length averages each kind of bond's median, and leaves out bonds to hydrogen. The formation energy is from the elements' crystals and molecules, whose runs had their own cutoff and k-meshes, with no correction. The electrons' responses are plain r²SCAN's. The spectrum is of independent electrons on a finer mesh, with the empty bands raised by HSE06's shift. The index is at 633 nm, from ε∞ in a finite field, with that spectrum's dispersion. A defect's absorption can pull a cell's index below √ε∞.", "check_against_measurements": {"summary": "Against measurements on deposited films, at their measured densities, this method's mean error, and its root-mean-square error in a change, were: Young's modulus 15% high and 31% (9 cases, and 4 with no value); index 31% high and 76% (10 cases, and 7 with no value); dielectric constant κ 4% low and 23% (13 cases, and 1 with no value). Over amorphous materials of all sorts, they were 1% high and 2% for 50 bond lengths, and 1% high and 13% for 53 coordination numbers. The index did no better than predicting no change. No formation energy or thermal conductivity was compared.", "properties": {"Young's modulus": {"bar": "missed, with an error in a change of 31%, against a bar of 22% and 143% for predicting no change", "least_change_taken_as_resolved": "37%"}, "dielectric constant κ": {"bar": "missed, with an error in a change of 23%, against a bar of 15% and 40% for predicting no change", "least_change_taken_as_resolved": "27%"}, "mean bond length": {"bar": "missed, with an error in a change of 2.7% among films, against a bar of 2% and 22% for predicting no change", "least_change_taken_as_resolved": "4%"}, "mean coordination number": {"bar": "missed, with an error in a change of 13% (15% among films), against a bar of 10% and 69% for predicting no change", "least_change_taken_as_resolved": "17%"}}, "failed": {"refractive index": "an error in a change of 76%, against a bar of 3.5% and 18% for predicting no change"}}, "caution": "Some of these results are doubtful; see the notes after them.", "atoms_in_the_cell": {"H": 30, "O": 12, "Si": 78}, "density_g_per_cm3": 1.95, "youngs_modulus_gpa": 61.318, "mean_coordination": 3.733, "mean_bond_length_angstrom": 2.241, "formation_energy_ev_per_atom": -0.244, "pressure_gpa": 0.71, "bulk_modulus_gpa": 37.66, "shear_modulus_gpa": 24.954, "hse06_gap_between_levels_at_gamma_ev": 1.341, "failures": ["It gave no response to a field. Its ε∞ was very uneven or far too large, as a level in the gap can make it, and is left out."], "structure_from_the_learned_potential": {"cubic_cell_side_angstrom": 12.713, "positions_angstrom": {"H": [[8.091, 12.405, 8.387], [8.018, 4.743, 12.413], [1.632, 11.859, 5.204], [11.037, 8.429, 3.148], [10.366, 9.542, 12.562], [9.271, 8.439, 5.349], [1.562, 4.939, 6.596], [9.382, 10.297, 6.852], [9.144, 11.408, 10.293], [11.468, 0.53, 11.281], [1.087, 6.417, 8.471], [8.648, 11.038, 4.149], [10.482, 3.909, 1.634], [10.112, 9.738, 10.491], [10.036, 1.928, 9.603], [0.011, 11.83, 2.322], [0.195, 1.492, 3.46], [1.165, 8.117, 6.403], [9.146, 6.998, 12.008], [0.565, 3.716, 4.384], [11.24, 3.818, 5.187], [0.685, 11.409, 11.137], [10.03, 0.805, 0.373], [1.452, 7.583, 10.943], [0.156, 0.68, 0.52], [0.093, 9.519, 1.666], [7.194, 9.313, 3.338], [1.224, 7.665, 2.009], [9.649, 3.236, 11.581], [12.425, 2.374, 5.815]], "O": [[0.442, 10.435, 6.906], [11.057, 11.635, 7.923], [0.408, 5.065, 11.98], [9.588, 0.35, 6.316], [0.233, 10.077, 4.172], [11.821, 12.106, 5.419], [11.032, 7.059, 0.99], [11.871, 2.82, 12.319], [11.708, 3.937, 9.909], [12.057, 9.33, 9.018], [10.615, 5.16, 11.926], [11.382, 7.604, 11.03]], "Si": [[12.503, 1.346, 11.96], [9.144, 9.338, 0.672], [6.262, 10.306, 12.549], [3.056, 10.914, 9.272], [7.462, 10.778, 3.281], [3.957, 12.373, 7.628], [11.843, 4.211, 11.494], [6.485, 4.134, 6.066], [8.582, 5.226, 5.541], [2.986, 10.725, 2.618], [3.717, 6.348, 5.501], [3.74, 3.055, 7.839], [7.785, 2.244, 2.109], [1.175, 2.598, 3.639], [5.361, 1.456, 8.346], [2.644, 8.209, 6.4], [5.249, 2.874, 4.576], [2.355, 6.814, 1.551], [1.606, 1.482, 10.498], [8.556, 0.721, 0.548], [6.544, 4.85, 12.616], [12.385, 10.769, 8.323], [7.046, 1.414, 4.149], [9.86, 3.424, 4.808], [10.107, 7.779, 2.193], [2.298, 3.485, 1.877], [8.745, 8.982, 6.633], [3.863, 7.846, 0.09], [9.275, 7.547, 8.463], [8.702, 1.641, 5.799], [6.251, 5.518, 9.098], [7.526, 1.186, 11.221], [9.702, 5.331, 7.648], [10.581, 6.745, 12.171], [3.845, 0.178, 2.984], [5.424, 1.974, 10.613], [4.015, 10.106, 0.541], [1.063, 11.939, 9.781], [6.001, 6.966, 0.701], [8.108, 4.121, 8.825], [4.769, 5.104, 7.209], [3.15, 5.355, 3.232], [6.409, 9.251, 6.528], [0.636, 10.514, 2.608], [3.104, 1.707, 4.664], [5.327, 4.306, 10.797], [6.476, 6.682, 3.02], [1.031, 5.013, 7.984], [3.611, 1.046, 11.723], [2.386, 1.372, 6.868], [2.195, 3.575, 9.451], [7.297, 2.455, 7.438], [12.564, 1.889, 7.206], [3.434, 8.639, 8.717], [8.729, 6.141, 3.299], [3.721, 9.594, 4.679], [7.924, 12.115, 9.834], [11.117, 0.065, 6.741], [5.84, 3.193, 1.339], [10.823, 8.623, 9.847], [6.066, 10.846, 10.247], [7.26, 7.537, 9.795], [3.159, 5.004, 11.009], [5.826, 12.198, 4.033], [1.791, 5.009, 0.171], [3.893, 1.833, 1.239], [7.396, 8.284, 12.127], [9.02, 2.693, 10.383], [7.962, 11.273, 1.105], [2.896, 7.331, 10.666], [4.038, 11.485, 11.321], [9.344, 3.926, 2.59], [5.372, 7.871, 4.786], [11.722, 4.008, 8.234], [0.388, 11.106, 5.421], [5.324, 4.643, 3.053], [5.76, 9.001, 8.788], [5.038, 11.116, 5.917]]}}, "structure_relaxed_by_dft": {"cubic_cell_side_angstrom": 12.713, "positions_angstrom": {"H": [[8.197, 12.549, 8.435], [8.017, 4.744, 12.386], [1.703, 11.862, 5.281], [11.182, 8.274, 3.17], [10.486, 9.562, 12.627], [9.368, 8.591, 5.435], [1.555, 4.758, 6.519], [9.261, 10.339, 7.097], [9.235, 11.504, 10.341], [11.43, 0.483, 11.322], [1.291, 6.374, 8.319], [8.57, 10.851, 4.155], [10.465, 3.898, 1.591], [9.993, 9.721, 10.497], [10.012, 1.97, 9.745], [0.047, 11.853, 2.341], [0.132, 1.526, 3.505], [1.136, 8.109, 6.425], [9.105, 6.896, 11.98], [0.538, 3.786, 4.339], [11.233, 3.76, 5.19], [0.638, 11.431, 11.143], [10.023, 0.849, 0.392], [1.46, 7.598, 10.965], [0.178, 0.666, 0.523], [0.09, 9.542, 1.68], [7.026, 9.276, 3.19], [1.215, 7.688, 1.954], [9.562, 3.293, 11.726], [12.523, 2.446, 5.757]], "O": [[0.429, 10.433, 6.918], [11.043, 11.666, 7.861], [0.436, 5.015, 11.991], [9.589, 0.328, 6.213], [0.314, 10.093, 4.178], [11.882, 12.127, 5.381], [11.002, 6.975, 0.972], [11.842, 2.796, 12.323], [11.771, 3.88, 9.893], [11.969, 9.362, 9.017], [10.654, 5.148, 11.829], [11.327, 7.637, 11.035]], "Si": [[12.472, 1.319, 11.97], [9.243, 9.339, 0.706], [6.333, 10.313, 12.496], [2.99, 10.924, 9.254], [7.395, 10.721, 3.24], [3.938, 12.394, 7.635], [11.874, 4.173, 11.478], [6.489, 4.098, 6.074], [8.581, 5.182, 5.534], [3.031, 10.717, 2.572], [3.71, 6.33, 5.516], [3.761, 3.048, 7.851], [7.762, 2.264, 2.125], [1.133, 2.627, 3.631], [5.378, 1.442, 8.362], [2.618, 8.207, 6.394], [5.228, 2.885, 4.565], [2.359, 6.833, 1.537], [1.561, 1.472, 10.482], [8.554, 0.729, 0.586], [6.545, 4.849, 12.611], [12.345, 10.789, 8.321], [7.02, 1.418, 4.154], [9.856, 3.388, 4.781], [10.174, 7.746, 2.213], [2.299, 3.463, 1.871], [8.71, 9.019, 6.704], [3.897, 7.865, 0.085], [9.222, 7.514, 8.479], [8.687, 1.636, 5.787], [6.238, 5.535, 9.117], [7.499, 1.189, 11.273], [9.669, 5.298, 7.667], [10.546, 6.713, 12.142], [3.834, 0.182, 2.99], [5.407, 1.974, 10.627], [4.073, 10.152, 0.476], [1.005, 11.948, 9.776], [6.026, 6.963, 0.707], [8.089, 4.11, 8.876], [4.785, 5.098, 7.218], [3.149, 5.367, 3.227], [6.372, 9.231, 6.531], [0.68, 10.532, 2.607], [3.085, 1.739, 4.654], [5.319, 4.307, 10.798], [6.476, 6.651, 3.019], [1.08, 4.955, 7.917], [3.571, 1.037, 11.692], [2.361, 1.406, 6.868], [2.2, 3.548, 9.455], [7.321, 2.446, 7.469], [12.545, 1.919, 7.143], [3.428, 8.655, 8.699], [8.739, 6.146, 3.313], [3.725, 9.585, 4.661], [7.997, 12.165, 9.856], [11.119, 0.082, 6.671], [5.824, 3.182, 1.309], [10.749, 8.633, 9.846], [6.101, 10.946, 10.223], [7.235, 7.552, 9.848], [3.165, 5.02, 10.992], [5.819, 12.19, 4.029], [1.825, 5.0, 0.167], [3.885, 1.809, 1.216], [7.453, 8.311, 12.188], [8.98, 2.746, 10.499], [8.005, 11.251, 1.096], [2.903, 7.344, 10.658], [4.047, 11.51, 11.227], [9.348, 3.938, 2.574], [5.356, 7.84, 4.778], [11.739, 4.016, 8.233], [0.44, 11.115, 5.435], [5.304, 4.626, 3.02], [5.756, 9.046, 8.814], [5.016, 11.124, 5.916]]}}, "notes_on_the_results": {"known_limit": "A later test found that the cells of amorphous Si₆₅H₂₅O₁₀ at 1.950 g/cm³ (a packing of 87) have partly unmixed. On average, Si is 90% of the atoms in a cell's richer half and 44% in the other, where a random mix would give about 72% and 58%. The means over the cells may therefore depend on their size, and needn't be a uniform film's. "}, "run_times": ["melt and quenches on learned NEPs in LAMMPS, and an anneal on PET-MAD-S 1.6, 6 runs (120 atoms): 5,298 to 7,808 s each on 4 vCPUs (AMD EPYC).", "r²SCAN+rVV10 relaxation in VASP, 6 runs (120 atoms): 608 to 2,032 s each on 16 vCPUs (AMD EPYC, Intel Xeon).", "r²SCAN response to a field in VASP, 4 runs (120 atoms): 1,730 to 2,915 s each on 16 vCPUs (AMD EPYC, Intel Xeon).", "r²SCAN+rVV10 force constants in VASP, 4 runs (120 atoms): 1,271 to 1,677 s each on 16 vCPUs (AMD EPYC).", "r²SCAN+rVV10 elastic constants in VASP, 6 runs (120 atoms): 1,620 to 2,264 s each on 16 vCPUs (AMD EPYC).", "HSE06 levels in VASP, 4 runs (120 atoms): 158 to 233 s each on 16 vCPUs (AMD EPYC).", "r²SCAN optical spectrum in VASP, 4 runs (120 atoms): 758 to 1,766 s each on 16 vCPUs (AMD EPYC).", "r²SCAN response to a field in VASP (again, by damped steps, as the Born charges had missed their sum rule), 2 runs (120 atoms): 3,604 to 7,161 s each on 16 vCPUs (AMD EPYC)."]}